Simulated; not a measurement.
{"material": "amorphous Ge₅₀Se₅₀", "family": "selector and phase-change alloys", "design": {"base": "Se", "second": "Ge", "second_percent": 50, "third": null, "third_percent": 0, "fourth": null, "fourth_percent": 0}, "nominal_atomic_percent": {"Ge": 50.0, "Se": 50.0}, "method": "One cell of this glass, which learned potentials quenched from the melt and DFT then relaxed. One cell's values scatter about the glass's. The melts were cooled under a load, which was chosen to bring six trial glasses near their measured densities. So fast a quench leaves more disorder than a real glass has, and the composition may really crystallise or unmix. VASP then calculated the cells in r²SCAN+rVV10 at one k-point, without spin. A cell counts as relaxed if no force is over 0.15 eV/Å. A learned potential proposes how the ions follow a strain or a field, and directions in which it slides are pinned. That can leave one cell's modulus a fifth too high. The moduli are Voigt's averages, an upper bound. Neighbours are counted within 0.4 Å of the sum of their covalent radii but not across four-membered rings, and their means are over the atoms. The mean bond length averages each kind of bond's median. The formation energy is from the elements' crystals and molecules, whose runs had their own cutoff and k-meshes, with no correction. The electrons' responses are plain r²SCAN's. The spectrum is of independent electrons on a finer mesh, with the empty bands raised by HSE06's shift. Tauc's line is fitted where α is 100,000 to 400,000 per cm. The index is at 1550 nm, from that spectrum alone. The index leaves out the defects' absorption, below the Tauc gap or under 0.25 eV in r²SCAN. A nearly gapless cell's index can be a fifth from the others'.", "check_against_measurements": {"summary": "Against measurements on chalcogenide films and glasses, this method's mean error, and its root-mean-square error in a change, were: density 3% low and 4% (32 cases, and 1 with no value); Young's modulus 14% low and 20% (32 cases); index 7% high and 11% (18 cases); dielectric constant κ 4% high and 24% (8 cases, and 2 with no value); Tauc gap 22% low and 29% (27 cases). Over amorphous materials of all sorts, they were 1% high and 2% for 50 bond lengths, and 1% high and 13% for 53 coordination numbers. Between like materials the Tauc gap did no better than predicting no change. There were too few cases to judge dielectric constant κ. No formation energy or thermal conductivity was compared.", "properties": {"density": {"bar": "met", "least_change_taken_as_resolved": "10%"}, "Young's modulus": {"bar": "missed, with an error in a change of 20%, against a bar of 13% and 44% for predicting no change", "least_change_taken_as_resolved": "22%"}, "refractive index": {"bar": "missed, with an error in a change of 11%, against a bar of 3.5% and 22% for predicting no change", "least_change_taken_as_resolved": "13%"}, "mean bond length": {"bar": "missed, with an error in a change of 2.7% among films, against a bar of 2% and 22% for predicting no change", "least_change_taken_as_resolved": "4%"}, "mean coordination number": {"bar": "missed, with an error in a change of 13% (15% among films), against a bar of 10% and 69% for predicting no change", "least_change_taken_as_resolved": "17%"}}, "failed": {"Tauc gap, between like materials": "an error in a change of 29%, against a bar of 9% and 24% for predicting no change"}}, "atoms_in_the_cell": {"Ge": 50, "Se": 50}, "density_g_per_cm3": 4.799, "youngs_modulus_gpa": 32.359, "mean_coordination": 3.0, "mean_bond_length_angstrom": 2.481, "formation_energy_ev_per_atom": -0.113, "bulk_modulus_gpa": 23.934, "shear_modulus_gpa": 12.693, "failures": [], "structure_from_the_learned_potential": {"cubic_cell_side_angstrom": 13.79, "positions_angstrom": {"Ge": [[2.479, 2.963, 8.908], [13.77, 4.547, 0.829], [3.306, 2.242, 1.488], [5.271, 11.845, 1.472], [13.228, 11.981, 11.992], [2.228, 7.928, 8.792], [0.942, 1.972, 10.756], [12.755, 1.149, 9.525], [5.055, 7.431, 1.078], [13.365, 4.597, 3.327], [9.598, 2.962, 0.263], [1.333, 4.303, 5.268], [0.703, 12.892, 7.298], [8.092, 3.707, 12.123], [12.943, 2.156, 1.048], [3.225, 5.897, 7.597], [13.321, 10.655, 7.259], [12.796, 10.081, 1.003], [0.923, 9.831, 11.674], [8.214, 8.001, 8.02], [4.789, 8.624, 3.643], [10.736, 10.984, 7.154], [3.954, 2.123, 6.995], [2.902, 5.508, 11.954], [11.529, 4.518, 11.267], [0.244, 10.029, 4.94], [6.13, 12.119, 7.301], [8.885, 0.399, 10.429], [2.57, 10.544, 13.689], [3.215, 11.167, 10.144], [3.894, 13.444, 7.0], [5.936, 3.825, 13.427], [0.53, 6.865, 3.536], [10.238, 3.115, 2.8], [8.486, 6.3, 13.133], [6.513, 4.175, 5.378], [8.534, 9.676, 0.783], [6.232, 0.135, 12.766], [9.689, 5.054, 7.78], [6.807, 1.847, 2.638], [11.366, 9.063, 11.161], [11.149, 6.698, 10.088], [7.169, 10.591, 10.963], [8.408, 12.83, 8.332], [10.65, 2.306, 10.186], [5.39, 9.658, 7.383], [10.511, 10.779, 3.676], [7.317, 12.356, 4.607], [1.037, 0.061, 12.481], [2.469, 9.67, 3.583]], "Se": [[4.239, 2.232, 12.889], [1.619, 8.203, 1.865], [9.177, 12.562, 2.935], [2.468, 6.422, 4.929], [2.391, 13.304, 9.053], [8.511, 12.508, 12.146], [6.062, 8.297, 9.222], [1.007, 0.618, 1.02], [5.506, 0.198, 3.721], [2.892, 7.94, 11.078], [2.356, 4.47, 1.337], [7.605, 7.384, 1.51], [11.525, 11.819, 13.594], [0.125, 4.096, 11.657], [10.661, 9.017, 2.021], [10.099, 13.249, 6.703], [8.735, 6.14, 9.763], [2.762, 11.644, 2.168], [11.666, 6.358, 7.764], [8.428, 2.416, 4.317], [11.931, 1.482, 3.139], [5.728, 3.92, 2.085], [13.347, 1.18, 7.192], [6.912, 1.715, 10.866], [3.975, 4.587, 9.832], [9.619, 9.609, 5.541], [2.191, 12.844, 5.404], [9.835, 2.741, 7.897], [5.532, 12.196, 9.815], [5.321, 6.024, 12.602], [10.873, 5.28, 13.507], [9.142, 10.6, 9.121], [7.897, 0.84, 0.826], [13.758, 8.993, 9.031], [12.176, 12.65, 9.938], [1.026, 4.563, 7.738], [3.041, 2.687, 4.868], [5.629, 7.927, 5.768], [9.168, 8.565, 12.322], [6.202, 2.792, 7.375], [6.368, 10.465, 3.202], [12.667, 11.791, 3.949], [12.719, 8.08, 4.768], [8.271, 5.828, 6.085], [3.011, 9.949, 7.665], [4.94, 9.732, 13.599], [11.272, 1.442, 13.245], [13.098, 8.314, 12.822], [11.049, 5.125, 3.782], [3.167, 12.698, 12.514]]}}, "structure_relaxed_by_dft": {"cubic_cell_side_angstrom": 13.791, "positions_angstrom": {"Ge": [[2.47, 3.023, 8.89], [0.043, 4.449, 0.746], [3.263, 1.911, 1.471], [5.311, 11.72, 1.425], [13.171, 11.992, 12.025], [2.237, 7.965, 8.759], [0.948, 1.938, 10.677], [12.755, 1.036, 9.473], [5.054, 7.294, 1.311], [13.321, 4.625, 3.195], [9.495, 2.958, 0.264], [1.358, 4.272, 5.158], [0.827, 12.828, 7.265], [7.984, 3.758, 12.114], [12.893, 2.13, 0.963], [3.204, 5.899, 7.59], [13.359, 10.657, 7.146], [12.87, 10.068, 0.934], [0.892, 9.799, 11.642], [8.126, 8.191, 8.111], [4.836, 8.677, 3.675], [10.805, 10.583, 7.415], [4.024, 2.259, 7.009], [2.839, 5.613, 11.994], [11.449, 4.486, 11.204], [0.332, 10.067, 4.878], [6.124, 12.112, 7.498], [8.831, 0.495, 10.33], [2.429, 10.518, 0.008], [3.227, 11.194, 10.2], [4.05, 13.567, 6.974], [5.851, 3.82, 13.457], [0.606, 6.843, 3.486], [10.199, 3.182, 2.76], [8.484, 6.313, 13.191], [6.578, 4.247, 5.327], [8.518, 9.675, 0.792], [6.145, 0.225, 12.71], [9.671, 5.16, 7.702], [6.777, 1.853, 2.677], [11.338, 9.07, 11.148], [11.13, 6.705, 10.063], [7.099, 10.822, 11.301], [8.458, 12.698, 8.388], [10.672, 2.298, 10.018], [5.352, 9.672, 7.407], [10.599, 10.838, 3.704], [7.414, 12.353, 4.702], [1.03, 0.04, 12.44], [2.504, 9.649, 3.582]], "Se": [[4.16, 2.218, 12.843], [1.79, 8.076, 1.82], [9.188, 12.602, 2.988], [2.526, 6.419, 4.91], [2.493, 13.321, 9.016], [8.579, 12.739, 12.152], [5.946, 8.33, 9.28], [0.962, 0.538, 1.01], [5.581, 0.19, 3.882], [2.914, 7.996, 11.084], [2.323, 4.166, 1.547], [7.675, 7.351, 1.6], [11.446, 11.718, 13.613], [0.054, 4.079, 11.527], [10.73, 9.092, 1.985], [10.185, 12.942, 6.829], [8.69, 6.198, 9.72], [2.804, 11.657, 2.209], [11.629, 6.496, 7.71], [8.447, 2.446, 4.315], [11.869, 1.497, 3.057], [5.685, 3.919, 2.111], [13.361, 1.071, 7.141], [6.847, 1.79, 10.804], [3.921, 4.682, 9.881], [9.757, 9.515, 5.458], [2.366, 12.893, 5.404], [9.955, 2.838, 7.734], [5.509, 12.317, 9.921], [5.274, 6.015, 12.621], [10.885, 5.266, 13.473], [8.835, 10.559, 9.498], [7.809, 0.836, 0.822], [13.765, 8.928, 8.882], [12.066, 12.576, 9.959], [0.975, 4.542, 7.64], [3.167, 2.732, 4.843], [5.631, 7.937, 5.806], [9.107, 8.555, 12.304], [6.271, 2.96, 7.39], [6.446, 10.458, 3.257], [12.759, 11.866, 3.901], [12.81, 8.117, 4.651], [8.311, 5.897, 5.964], [3.003, 9.991, 7.617], [4.806, 9.592, 13.784], [11.19, 1.479, 13.145], [13.096, 8.248, 12.777], [11.028, 5.228, 3.68], [3.147, 12.636, 12.545]]}}, "run_times": ["melt and quench on a learned NEP in LAMMPS, and an anneal on PET-MAD-S 1.6, 6 runs (100 atoms): 1,397 to 1,467 s each on 4 vCPUs (AMD EPYC).", "r²SCAN+rVV10 relaxation in VASP, 6 runs (100 atoms): 383 to 1,181 s each on 16 vCPUs (AMD EPYC, Intel Xeon).", "r²SCAN response to a field in VASP, 4 runs (100 atoms): 1,326 to 2,323 s each on 16 vCPUs (AMD EPYC, Intel Xeon).", "r²SCAN+rVV10 force constants in VASP, 4 runs (100 atoms): 348 to 622 s each on 16 vCPUs (AMD EPYC, Intel Xeon).", "r²SCAN+rVV10 elastic constants in VASP, 6 runs (100 atoms): 581 to 1,309 s each on 16 vCPUs (Intel Xeon).", "HSE06 levels in VASP, 4 runs (100 atoms): 147 to 205 s each on 16 vCPUs (AMD EPYC, Intel Xeon).", "r²SCAN optical spectrum in VASP, 4 runs (100 atoms): 354 to 462 s each on 16 vCPUs (AMD EPYC, Intel Xeon)."]}